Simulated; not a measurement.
{"formula": "Y2Sc2BiSb", "space_group": "I4mm", "property": "orbital make-up of the electronic states", "method": {"name": "r²SCAN+rVV10, with Löwdin's projections of the states", "program": "our DFT code", "known_error": "In our tests on 61 crystals, our DFT code and VASP agreed within 0.05 eV on a centre and 1 point on a share nine times in ten, but another choice of orbitals often changes a share by 10 to 60% of itself, and typically moves a centre by 0.1 eV, or by 0.3 for an early metal's d and 0.7 for a metal's p."}, "notes": ["Our DFT code projects the states on free atoms' orbitals, made orthogonal by Löwdin's method, and our own script averages over energy, so counts and shares are approximate.", "A shell's centre is the mean energy of the middle 80% of its filled states, over all its element's atoms, and its marks are the means around their 10% and 90% points. Its count includes its share of the bonds, so a formally empty shell has one too.", "Energies are from the Fermi level, and states are counted down to −17 eV. A shell may have gaps between its marks, so its centre is a mean and needn't be a level. Weight in a distant band can pull a mark far out, and the centre too.", "Densities of states are of both spins, and are converged to about 5%, except beside narrow peaks and in dips. Those at the Fermi level are averaged over about 0.1 eV, so beside a steep edge they take in its tail.", "The rest of the states lies in shells that aren't named, such as most elements' outer s, or in no orbital, as between the atoms. Most metals' empty p shells aren't projected on, so their neighbours' counts and shares take in part of that weight.", "The d shells of Y and Sc are wide enough to take in part of the neighbours' states, so their weight in the filled states and at the Fermi level can be too high.", "These states are calculated without spin–orbit coupling, which would split Bi 6p and Sb 5p.", "The remaining notes are on the crystal's structure and ground state.", "r²SCAN+rVV10 can give a metal moments that are too large, or that the real one lacks, and can choose the wrong order."], "values": {"filled_shells": {"Y 4d": {"electrons_per_atom": 2.2, "centre_eV": -2.03, "lower_mark_eV": null, "upper_mark_eV": -0.3}, "Sc 3d": {"electrons_per_atom": 1.9, "centre_eV": -1.3, "lower_mark_eV": -4.3, "upper_mark_eV": -0.2}, "Bi 6s": {"electrons_per_atom": 1.6, "centre_eV": -11.67, "lower_mark_eV": -12.0, "upper_mark_eV": -10.8}, "Bi 6p": {"electrons_per_atom": 3.9, "centre_eV": -3.25, "lower_mark_eV": -4.6, "upper_mark_eV": -2.1}, "Sb 5s": {"electrons_per_atom": 1.5, "centre_eV": -10.1, "lower_mark_eV": -10.4, "upper_mark_eV": -9.1}, "Sb 5p": {"electrons_per_atom": 3.9, "centre_eV": -3.35, "lower_mark_eV": -4.6, "upper_mark_eV": -2.3}}, "states_at_the_fermi_level_per_eV_per_atom": 0.79, "mean_states_per_eV_per_atom_in_ranges_from_the_fermi_level": {"−1.5 to 0 eV": 0.64, "−0.3 to 0 eV": 0.76, "0 to 0.3 eV": 0.87, "0 to 1.5 eV": 0.76}, "shares_at_the_fermi_level_percent": {"Y 4d": 46, "Sc 3d": 43, "Bi 6p": 1, "Sb 5p": 1, "the rest": 8}, "states_at_the_fermi_level_per_eV_per_atom_of_its_element": {"Y 4d": 1.1, "Sc 3d": 1.02, "Bi 6s": 0.005, "Bi 6p": 0.059, "Sb 5s": 0.006, "Sb 5p": 0.058}}, "structure": {"cell": {"a": 4.365, "c": 16.538}, "sites": [["Y", "2a", 0, 0, 0], ["Y", "2a", 0, 0, 0.3532], ["Sc", "4b", 0, 0.5, 0.1725], ["Bi", "2a", 0, 0, 0.8064], ["Sb", "2a", 0, 0, 0.5435]], "relaxed_in": "r²SCAN+rVV10", "starting_structure": "a calculated one from the Open Quantum Materials Database"}, "ground_state": {"method": "r²SCAN+rVV10", "program": "our DFT code", "energy_above_hull_meV_per_atom": 22, "magnetic_order": "ferromagnetic"}, "notes_on_the_results": {"notes": ["Part of Y 4d lies far down, among the s bands, which pull its lower mark down to −6.5 eV, so that isn't given as a value.", "Within 1.5 eV of the Fermi level the density of states, per eV and atom and averaged over about 0.1 eV, is highest (0.94) at +1.15 eV. Within 1.5 eV of the Fermi level it is lowest (0.38) at the lower end of that range."]}, "run_times": {"this_property": ["Our DFT code, r²SCAN+rVV10 single point with density of states (6 atoms, 9×9×9 k-mesh, 16×16×16 k-mesh for the density of states, spin-polarised): 70 s on 16 vCPUs (AMD EPYC)."]}}